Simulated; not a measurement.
{"formula": "Ca2CuFeO3Se", "space_group": "P4/nmm", "property": "lattice thermal conductivity", "of": {"temperature_K": 300}, "method": {"name": "harmonic phonons by finite displacements in r²SCAN", "program": "Our DFT code for the forces and phonopy 4.13 for the interpolation, with our own scripts for the force constants and sums", "known_error": "In our tests of r²SCAN, 11 of 136 crystals with a measured structure had an imaginary mode, and in 7 crystals whose lowest mode was at 20i to 73i cm⁻¹, VASP's lay within 9 cm⁻¹ of it."}, "notes": ["Its magnetic state has less symmetry than its space group, as has any distortion that comes with it, which can split modes, and where it makes two kinds of one named point, the softer is listed.", "The remaining notes are on the crystal's structure and ground state.", "r²SCAN can choose the wrong magnetic order, or give one to a crystal that really has none."], "caution": "Some of these results are doubtful; see the notes after them.", "structure": {"origin_choice": 2, "cell": {"a": 3.835, "c": 15.341}, "sites": [["Ca", "2c", 0.25, 0.25, 0.199], ["Ca", "2c", 0.25, 0.25, 0.4158], ["Cu", "2a", 0.75, 0.25, 0], ["Fe", "2c", 0.25, 0.25, 0.6836], ["O", "2c", 0.25, 0.25, 0.5608], ["O", "4f", 0.75, 0.25, 0.2947], ["Se", "2c", 0.25, 0.25, 0.896]], "relaxed_in": "r²SCAN", "starting_structure": "a calculated one from the Open Quantum Materials Database"}, "values": {"conductivity_W_per_m_K": null}, "ground_state": {"method": "r²SCAN", "program": "our DFT code", "energy_above_hull_meV_per_atom": 11, "magnetic_order": "antiferromagnetic"}, "notes_on_the_results": {"notes": ["No conductivity was calculated, since the Boltzmann equation needs every phonon to be real.", "There are imaginary modes at 2 of the 6 wavevectors that were calculated. The lowest calculated mode is 106i cm⁻¹ at M. It has 69% of its kinetic energy on O and 30% on Ca, and moves the atoms mostly perpendicular to c. O moves furthest. So the crystal would distort at 0 K, unless zero-point motion prevents it. Heat can make such a structure stable, which harmonic phonons can't show.", "The remaining notes are on the crystal's structure and ground state.", "Without a U, the gap in r²SCAN of a compound with moments on an open d shell can be several times too narrow."]}, "run_times": {"this_property": ["Our DFT code, r²SCAN single point, 65 runs (spin-polarised): from 1.9 min (32 atoms, 128 k-points) to 8.3 min (64 atoms, 64 k-points) on 16 vCPUs (AMD EPYC), summing to 5.5 h.", "Our DFT code, PBEsol+U single point (32 atoms, 18 k-points, spin-polarised): 29 s on 4 vCPUs (AMD EPYC).", "Our DFT code, PBEsol+U single point, 2 runs (32 atoms, spin-polarised): 31 s (100 k-points) and 40 s (128 k-points) on 16 vCPUs (AMD EPYC).", "Our DFT code, PBEsol+U relaxation (32 atoms, 50 k-points, spin-polarised, 6 steps): 40 s on 16 vCPUs (AMD EPYC).", "Our DFT code, PBEsol+U single point with band energies, 5 runs (32 atoms, 100 k-points, spin-polarised): from 36 s (bands at 12 k-points) to 72 s (bands at 66 k-points) on 16 vCPUs (AMD EPYC), summing to 4.1 min.", "Our DFT code, PBEsol+U DFPT permittivity and Born charges with their ground state (32 atoms, 100 k-points, 400-point k-mesh for the field's response in a reduced basis, spin-polarised): 12 min on 32 vCPUs (AMD EPYC).", "phonopy, phonon spectrum and thermal properties from given force constants (16 atoms): 6 s on 4 vCPUs (Intel Xeon).", "phonopy, phonon density of states from given force constants (16 atoms): 2 s on 4 vCPUs (Intel Xeon).", "Together these used 97 vCPU-hours."]}}